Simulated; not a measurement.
{"formula": "HfS2", "space_group": "Fd-3m", "property": "point defect", "of": {"defect": "N on S's site"}, "method": {"name": "r²SCAN supercell at one k-point, searched from several starting structures in PBEsol, corrected for its size, and set against HSE06's band edges", "program": "VASP 6.6.1, with our DFT code for the band edges and the permittivity, and pydefect 0.10.1 for the correction", "known_error": "Twenty-four acceptors' levels were 0.26 eV from measured ones on average, and mostly too deep; formation energies were 0.5 eV off for Schottky and Frenkel pairs, nearly all in halides, and a like calculation of neutral oxygen vacancies was 0.8 eV off."}, "notes": ["N₂ is taken as no richer than at 1000 K and 1 bar, and all else is at 0 K."], "caution": "Some of these results are doubtful; see the notes after them.", "structure": {"origin_choice": 2, "cell": {"a": 10.359}, "sites": [["Hf", "16c", 0, 0, 0], ["S", "32e", 0.246, 0.246, 0.246]], "relaxed_in": "r²SCAN", "starting_structure": "a calculated one from the Alexandria database"}, "values": {"host_band_gap_eV": 1.43, "stable_charges": null, "transition_levels": [{"charges": "+2/+1", "above_valence_band_eV": null, "below_conduction_band_eV": null}, {"charges": "+1/-1", "above_valence_band_eV": null, "below_conduction_band_eV": null}], "formation_energy_with_fermi_level_at_valence_band_top_eV": {"+2": 1.5, "+1": null, "-1": 2.12}, "formation_energy_with_fermi_level_in_mid_gap_eV": 1.4, "growth_for_these_energies": {"favours_the_defect": "most", "chemical_potentials_from_elements_at_0_K_eV": {"N": -1.03, "S": -0.95}, "in_equilibrium_with": ["N₂ gas at 1000 K and 1 bar", "solid Hf₂N₂S (structure by analogy)"]}, "unpaired_electrons": {"+2": 1, "+1": 0, "-1": 0}}, "ground_state": {"method": "r²SCAN", "program": "our DFT code", "energy_above_hull_meV_per_atom": 9, "magnetic_order": "none"}, "notes_on_the_results": {"notes": ["Charges from +3 to −1 were calculated, in a supercell of 48 atoms whose images lie 10.4 Å apart. There, at one mean-value k-point, away from Γ, VASP relaxed 14 defect structures with PBEsol, and then, with r²SCAN, the best at each charge that the defect held. A relaxation stops, often at its first step in the second functional, once it is predicted to gain under 4 meV more in the first or 8 meV in the second, and that gain is counted. One that runs out of steps may have up to 50 meV left. The size correction (after Kumagai and Oba) uses a static permittivity of 34.", "Aligned by the mean electrostatic potential, HSE06's valence-band top lies 0.30 eV below r²SCAN's, and its conduction-band bottom 0.16 eV above r²SCAN's, whose gap is 0.97 eV with the supercell's settings. These values leave out spin–orbit coupling, which narrows the ground state's gap by 0.05 eV. Unless it is said below, a deep level stays put while those edges move, so its depth changes by that edge's shift.", "At a charge of −1, it has 3 Hf at 2.05 Å, where S had 3 Hf at 2.55 Å, and lies 0.6 Å off the site. At a charge of +2, with one unpaired electron and 55% of the atoms' spin on one N, it has 1 S at 1.70 Å and 2 Hf at 2.10 Å, where S had 3 Hf at 2.55 Å (of which 1 Hf is now 3.64 Å away), and lies 1.9 Å off the site.", "The closed shell at a charge of +1 came out unstable beside a stable open one, from whose structure it wasn't started. So a lower form or spin of it may have been missed, and its energy and levels aren't settled.", "These numbers aren't settled, and are only for information. The charges that came out stable are +2 and −1. With the Fermi level at the valence-band top, the formation energy came out at 2.00 eV at a charge of +1. Counted from the valence-band top, the runs put the level (+2/−1) at 0.21 eV.", "Its structure at a charge of +1 isn't described here, and may differ by bonds that are broken or made. Only the nearest neighbours are listed, so longer bonds may be left out.", "The remaining notes are on the crystal's structure and ground state.", "The crystal lies 9 meV per atom above another structure of this formula, one from the Materials Project in space group P-3m1.", "At its size, the gap in r²SCAN is typically 20 to 40% too narrow, by our tests, and can be under half the real one."]}, "run_times": {"this_property": ["Our DFT code, HSE06 single point (12 atoms, 4×4×4 k-mesh): 33 s on 16 vCPUs (AMD EPYC).", "Our DFT code, r²SCAN single point with band energies (12 atoms, 4×4×4 k-mesh, bands at 4 k-points): 11 s on 4 vCPUs (AMD EPYC).", "Our DFT code, r²SCAN DFPT Γ-point phonons, permittivity and Born charges with their ground state (12 atoms, 5×5×5 k-mesh, further k-points of its own for the field's response): 56 s on 16 vCPUs (AMD EPYC).", "pydefect, finite-size charge corrections, 20 runs: 2 to 4 s each on 4 vCPUs (AMD EPYC), summing to 54 s.", "Its runs, timed or not, include those on the perfect crystal, and any on an element, but not those behind its hull of competing phases."]}}